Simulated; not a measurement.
{"material": "amorphous SiO₂/largely crystalline HfO₂ with an oxide layer of 50% P and 50% V, at 10.9×10¹⁴ cations/cm²", "family": "thinner and thicker dipole layers between amorphous silica and largely crystalline hafnia", "design": {"dopant": "P", "codopant": "V", "share": 50, "cations": 12}, "added_cations_1e14_per_cm2": {"P": 5.44, "V": 5.44}, "method": "Learned potentials made this structure. NEP89 quenched the two films, and PET-MAD relaxed them, and then, with every mass set to 25 u, melted the middle of the stack at 5000 K, held it at 3200 K for 4.5 ps, cooled it to 1400 K in 9 ps and then to 100 K, and relaxed it. r²SCAN at 500 eV (PAW, Γ point, dipole correction) then relaxed it for up to 12 steps, towards 0.12 eV/Å. Atoms tagged 0 stayed where the potentials put them, and those tagged 2 moved as one body. The undoped stacks' and crystalline oxides' values were calculated beforehand in the DFT code, with the same PAW files. A threshold shift is the vacuum step of a blank, which is the same stack with a layer of HfO₂, less this stack's. In trials with P alone, at eight cations a cell, no chain of bonds joined the silica to the hafnia in 3 of 16 cells. The shift of such a cell is that of two separate faces with the oxide between them, and not of a bonded gate stack. The blank's layer has as many cations as this one. What HSE06 adds to the blank is taken from a blank with eight. No cell was tested for whether bonds still join the silica to the hafnia.", "check_against_measurements": "At this dose the method failed its check. With La, Al and Y, mean shifts from the blank were 0.37 V off, where predicting no shift gives 0.29, though the three came out in the measured order. From the stack with no layer, which wasn't the check's zero, they were 0.20 V off. The measured values were interpolated or scaled from other doses, and the other elements and quantities are unchecked at this one. No measured shift was compared for P. No measured shift was compared for V.", "limits": "There is no silicon channel, gate metal or fixed charge, and the layer was put at the interface by hand. The potentials have no explicit long-range electrostatics. PET-MAD's energies favour large dipoles more than r²SCAN's do, so it probably exaggerates differences between layers. The slab's free faces can set its gap. The melt's height is fixed by an assumed volume for each oxide, which the added thickness mostly repeats.", "note": "This is one small glass. Its step scatters from glass to glass by 0.6 to 1.2 V, depending on the layer, so only the mean of many is a prediction. A state's shares are as the DFT code divides it among the atoms, and another division would give other shares.", "zero_of_the_shifts": "The blank only adds HfO₂ to HfO₂, which should shift nothing, yet its vacuum step lies 0.41 ± 0.05 V from that of the stack with no layer, for an unknown cause. So the zero of these shifts is unsure by about that much, and those from the blank were mostly more negative than the measured ones.", "r2SCAN": {"vacuum_step_hafnia_less_silica_eV": -0.663, "slab_gap_eV": 1.094, "highest_filled_state_shares": {"O": 0.94, "Si": 0.0, "Hf": 0.03, "V": 0.0, "P": 0.03}, "lowest_empty_state_shares": {"O": 0.26, "Si": 0.0, "Hf": 0.0, "V": 0.73, "P": 0.01}, "threshold_shift_V": -0.79, "largest_force_left_eV_per_angstrom": 0.938, "dopants": {"P": {"effective_coordination_number": 3.83, "oxygen_bond_angstrom": 1.533, "share_of_its_oxygens_on_Si": 0.14, "share_of_its_oxygens_on_Hf": 0.33}, "V": {"effective_coordination_number": 3.99, "oxygen_bond_angstrom": 1.743, "share_of_its_oxygens_on_Si": 0.29, "share_of_its_oxygens_on_Hf": 0.17}}, "Si_O_Si_bridges": 43, "oxygens_on_one_Si": 10, "O_O_bonds": 0}, "structure_from_the_learned_potentials": {"cell_angstrom": [10.5, 10.5, 32.0], "elements": "O Si O Si O O Si Si O Si O Si O O O O Si O O O O Si Si O O O Si O O O O O Si O O O O Si O O O O Si O O Si Si Si O O O Si O O Si O O O O O O Si Si O O O O O Si Si Si Si O O O O O Hf O Hf O Hf O O O O Hf O O O Hf O O O Hf Hf O O O O O Hf O O O Hf O O O O O Hf Hf Hf Hf Hf Hf O O Hf O O O O Hf Hf O Hf O O Hf O Hf O O O O Hf Hf Hf O O O O O V V V O V V P O O O O P O O O O O O O O P O P O O P O V O O O O O P O O O O O O O", "tags": "110001111000001110101000011001101010100010010100000011001001111111111100121211121111221212211211111221221222122112122122212212122222111122121211111111111111111111111111111111111111111111", "positions_angstrom": [[0.78, 7.588, 15.437], [6.813, 1.222, 10.604], [5.775, 4.204, 5.565], [0.482, 7.724, 6.208], [7.397, 4.171, 7.575], [2.994, 3.629, 9.883], [3.954, 0.872, 11.717], [4.115, 7.338, 14.232], [6.476, 4.574, 13.086], [7.151, 4.893, 6.128], [1.87, 5.605, 8.444], [2.647, 4.184, 8.454], [4.549, 8.046, 6.466], [10.038, 4.964, 7.44], [6.942, 2.528, 9.648], [5.851, 5.733, 10.823], [5.78, 7.035, 9.902], [0.224, 9.252, 5.664], [7.235, 7.825, 9.937], [6.677, 8.81, 7.579], [5.439, 1.392, 11.399], [1.114, 0.074, 6.117], [10.056, 5.0, 5.809], [2.691, 8.866, 8.37], [0.391, 0.531, 7.485], [1.413, 4.32, 11.77], [2.817, 3.604, 11.464], [0.072, 7.45, 7.784], [1.223, 1.496, 5.336], [10.302, 5.697, 10.032], [0.496, 9.086, 13.429], [8.544, 4.627, 5.304], [3.144, 8.882, 9.987], [0.797, 4.043, 5.328], [2.844, 2.041, 11.817], [3.434, 2.932, 5.62], [6.887, 10.359, 9.738], [5.918, 7.465, 7.097], [4.088, 4.281, 7.719], [10.306, 6.548, 5.326], [4.911, 6.689, 13.002], [8.363, 1.619, 7.67], [0.286, 5.98, 8.464], [9.772, 3.217, 10.811], [2.669, 10.062, 6.17], [9.832, 4.184, 14.124], [9.507, 0.617, 8.292], [7.537, 9.067, 8.925], [5.611, 6.534, 8.39], [2.092, 7.518, 6.156], [8.942, 9.605, 8.397], [4.738, 3.371, 6.522], [8.083, 1.307, 11.632], [9.966, 0.938, 9.801], [7.131, 2.637, 8.06], [1.788, 3.089, 7.582], [9.607, 4.914, 12.682], [5.706, 2.26, 7.293], [6.842, 6.506, 6.16], [5.625, 2.981, 19.521], [3.519, 10.366, 10.524], [9.588, 1.662, 11.162], [5.302, 5.306, 12.276], [4.476, 7.966, 10.223], [3.996, 4.39, 12.185], [3.061, 8.39, 13.56], [3.855, 2.397, 14.648], [1.958, 8.429, 11.07], [1.69, 8.275, 12.681], [10.4, 4.627, 11.278], [1.808, 2.898, 5.944], [3.081, 8.616, 6.804], [5.441, 0.18, 22.97], [2.042, 9.079, 26.692], [0.014, 3.481, 21.787], [5.542, 9.077, 26.688], [8.862, 8.247, 22.752], [0.254, 7.396, 22.73], [1.406, 4.227, 19.631], [3.793, 2.679, 26.254], [2.175, 0.205, 23.13], [3.662, 1.601, 22.526], [7.147, 0.314, 20.999], [6.246, 9.685, 16.556], [3.795, 4.149, 24.863], [7.294, 4.148, 24.872], [5.55, 4.245, 21.432], [2.051, 6.636, 26.636], [3.753, 8.456, 21.006], [0.292, 4.152, 24.875], [7.292, 2.675, 26.258], [1.885, 1.182, 21.056], [5.389, 2.734, 22.776], [9.042, 6.635, 26.643], [3.762, 7.0, 22.556], [0.442, 1.584, 22.414], [0.698, 9.547, 16.878], [4.664, 0.892, 18.052], [1.898, 5.659, 23.011], [2.046, 3.827, 26.684], [7.296, 1.422, 24.672], [5.573, 9.402, 21.155], [3.801, 6.677, 24.678], [0.285, 1.426, 24.677], [2.123, 2.863, 23.013], [5.545, 5.266, 25.16], [0.29, 9.397, 24.878], [7.295, 6.675, 24.681], [9.143, 5.714, 22.694], [3.791, 9.397, 24.871], [9.04, 3.826, 26.692], [8.932, 4.474, 20.874], [2.045, 4.269, 21.558], [3.794, 7.928, 26.264], [2.125, 9.659, 21.247], [0.292, 7.93, 26.271], [9.042, 5.267, 25.168], [5.236, 9.148, 18.899], [5.544, 1.383, 26.624], [7.292, 7.927, 26.268], [3.791, 1.422, 24.672], [9.003, 0.582, 22.957], [7.294, 9.394, 24.873], [5.544, 6.633, 26.637], [8.832, 9.609, 21.13], [0.291, 2.679, 26.262], [5.543, 8.012, 22.72], [5.543, 0.011, 25.155], [0.294, 6.678, 24.686], [9.04, 9.078, 26.696], [2.041, 0.014, 25.16], [5.54, 3.825, 26.684], [7.284, 6.896, 22.449], [7.227, 8.288, 20.883], [7.591, 3.224, 21.712], [0.261, 9.358, 21.787], [2.041, 1.387, 26.628], [9.041, 0.014, 25.161], [7.112, 1.521, 22.587], [2.045, 5.268, 25.162], [5.644, 5.486, 23.058], [9.038, 1.384, 26.635], [1.215, 3.925, 17.105], [7.1, 5.542, 20.897], [8.931, 0.767, 18.271], [10.368, 9.22, 15.261], [1.46, 6.298, 14.647], [4.284, 2.037, 19.446], [9.558, 5.885, 19.322], [4.747, 9.797, 17.471], [7.048, 5.072, 14.694], [10.389, 7.128, 19.492], [5.152, 7.874, 15.31], [0.116, 1.07, 12.319], [3.161, 6.182, 14.952], [1.258, 6.69, 12.967], [1.623, 8.852, 17.945], [9.989, 0.502, 14.754], [0.145, 2.773, 14.017], [8.835, 8.767, 15.554], [1.836, 0.894, 14.189], [9.04, 3.117, 19.36], [9.573, 8.402, 19.594], [5.942, 4.818, 15.774], [2.981, 2.742, 18.465], [0.416, 1.283, 13.833], [0.934, 7.407, 18.276], [3.512, 0.982, 14.568], [6.974, 7.266, 17.264], [2.124, 8.158, 22.858], [1.505, 3.314, 18.395], [3.677, 3.062, 20.969], [6.863, 8.066, 15.937], [4.018, 0.265, 13.227], [1.608, 9.633, 19.232], [0.636, 1.995, 18.664], [7.461, 6.766, 14.704], [0.423, 5.01, 14.974], [9.627, 1.709, 19.154], [3.031, 8.668, 17.421], [0.757, 6.882, 20.764], [4.342, 0.641, 20.654], [3.687, 0.004, 15.682], [8.485, 4.016, 14.949], [9.799, 1.053, 20.587], [3.82, 5.484, 21.226]]}, "structure_after_r2SCAN": {"cell_angstrom": [10.5, 10.5, 32.0], "elements": "O Si O Si O O Si Si O Si O Si O O O O Si O O O O Si Si O O O Si O O O O O Si O O O O Si O O O O Si O O Si Si Si O O O Si O O Si O O O O O O Si Si O O O O O Si Si Si Si O O O O O Hf O Hf O Hf O O O O Hf O O O Hf O O O Hf Hf O O O O O Hf O O O Hf O O O O O Hf Hf Hf Hf Hf Hf O O Hf O O O O Hf Hf O Hf O O Hf O Hf O O O O Hf Hf Hf O O O O O V V V O V V P O O O O P O O O O O O O O P O P O O P O V O O O O O P O O O O O O O", "tags": "110001111000001110101000011001101010100010010100000011001001111111111100121211121111221212211211111221221222122112122122212212122222111122121211111111111111111111111111111111111111111111", "positions_angstrom": [[0.809, 7.672, 15.484], [6.793, 1.211, 10.584], [5.775, 4.204, 5.565], [0.482, 7.724, 6.208], [7.397, 4.171, 7.575], [3.012, 3.787, 9.915], [3.874, 0.981, 11.671], [4.148, 7.697, 14.167], [6.191, 4.752, 13.325], [7.151, 4.893, 6.128], [1.87, 5.605, 8.444], [2.647, 4.184, 8.454], [4.549, 8.046, 6.466], [10.038, 4.964, 7.44], [6.93, 2.528, 9.643], [5.843, 5.796, 10.89], [5.788, 7.051, 9.905], [0.224, 9.252, 5.664], [7.251, 7.823, 9.927], [6.677, 8.81, 7.579], [5.399, 1.363, 11.339], [1.114, 0.074, 6.117], [10.056, 5.0, 5.809], [2.691, 8.866, 8.37], [0.391, 0.531, 7.485], [1.252, 4.337, 11.744], [2.731, 3.778, 11.48], [0.072, 7.45, 7.784], [1.223, 1.496, 5.336], [10.234, 5.754, 9.992], [0.494, 9.012, 13.352], [8.544, 4.627, 5.304], [3.131, 8.875, 9.994], [0.797, 4.043, 5.328], [2.815, 2.186, 11.693], [3.434, 2.932, 5.62], [6.871, 10.359, 9.71], [5.918, 7.465, 7.097], [4.088, 4.281, 7.719], [10.306, 6.548, 5.326], [4.92, 6.984, 12.946], [8.363, 1.619, 7.67], [0.286, 5.98, 8.464], [9.598, 3.295, 10.801], [2.669, 10.062, 6.17], [9.616, 4.438, 14.02], [9.507, 0.617, 8.292], [7.537, 9.067, 8.925], [5.611, 6.534, 8.39], [2.092, 7.518, 6.156], [8.942, 9.605, 8.397], [4.738, 3.371, 6.522], [8.064, 1.274, 11.61], [9.968, 1.001, 9.774], [7.131, 2.637, 8.06], [1.788, 3.089, 7.582], [9.419, 5.151, 12.567], [5.706, 2.26, 7.293], [6.842, 6.506, 6.16], [6.081, 4.113, 19.012], [3.403, 10.368, 10.594], [9.543, 1.724, 11.119], [5.18, 5.51, 12.343], [4.513, 8.036, 10.179], [3.807, 4.708, 12.172], [3.094, 8.714, 13.465], [3.606, 3.024, 14.302], [1.981, 8.295, 11.05], [1.759, 8.183, 12.687], [10.263, 4.701, 11.242], [1.808, 2.898, 5.944], [3.081, 8.616, 6.804], [5.806, 1.456, 22.455], [2.396, 10.36, 26.17], [0.388, 4.731, 21.261], [5.896, 10.358, 26.166], [9.222, 9.5, 22.227], [0.599, 8.642, 22.245], [1.808, 5.433, 19.108], [4.147, 3.961, 25.732], [2.523, 1.476, 22.583], [4.034, 2.868, 21.995], [7.528, 1.546, 20.489], [6.415, 10.357, 16.068], [4.149, 5.43, 24.342], [7.648, 5.429, 24.351], [5.902, 5.506, 20.902], [2.405, 7.917, 26.115], [4.118, 9.71, 20.532], [0.646, 5.433, 24.354], [7.646, 3.956, 25.737], [2.232, 2.422, 20.49], [5.75, 3.993, 22.227], [9.396, 7.916, 26.122], [4.113, 8.254, 22.054], [0.808, 2.842, 21.876], [1.12, 10.038, 16.355], [5.102, 1.974, 17.572], [2.288, 6.916, 22.507], [2.4, 5.109, 26.162], [7.65, 2.704, 24.151], [5.952, 10.633, 20.702], [4.154, 7.958, 24.156], [0.639, 2.707, 24.156], [2.5, 4.127, 22.462], [5.899, 6.548, 24.639], [0.644, 10.679, 24.357], [7.649, 7.957, 24.16], [9.425, 6.916, 22.27], [4.145, 10.678, 24.35], [9.394, 5.108, 26.17], [9.281, 5.712, 20.404], [2.419, 5.541, 21.056], [4.148, 9.21, 25.743], [2.487, 10.909, 20.712], [0.646, 9.212, 25.75], [9.396, 6.548, 24.646], [5.628, 10.265, 18.546], [5.898, 2.664, 26.102], [7.646, 9.209, 25.746], [4.145, 2.704, 24.151], [9.397, 1.846, 22.388], [7.648, 10.676, 24.352], [5.898, 7.914, 26.116], [9.204, 10.824, 20.569], [0.645, 3.96, 25.74], [5.908, 9.264, 22.244], [5.897, 1.292, 24.633], [0.648, 7.959, 24.165], [9.394, 10.36, 26.174], [2.395, 1.296, 24.639], [5.894, 5.106, 26.163], [7.639, 8.133, 21.959], [7.595, 9.518, 20.376], [7.953, 4.458, 21.198], [0.629, 10.528, 21.177], [2.394, 2.668, 26.107], [9.395, 1.296, 24.64], [7.478, 2.763, 22.071], [2.399, 6.549, 24.64], [5.986, 6.736, 22.522], [9.392, 2.666, 26.113], [1.861, 5.442, 16.688], [7.46, 6.786, 20.385], [9.293, 2.05, 17.655], [10.49, 9.32, 15.081], [1.579, 6.256, 15.023], [4.736, 3.2, 18.907], [9.817, 6.98, 18.685], [5.069, 10.8, 17.106], [6.896, 5.376, 14.853], [10.678, 8.153, 19.038], [5.196, 8.397, 15.137], [0.164, 1.174, 12.209], [3.336, 6.552, 14.98], [1.506, 6.668, 13.206], [2.073, 9.694, 17.56], [9.927, 0.546, 14.536], [-0.375, 2.889, 13.811], [8.966, 8.942, 15.503], [1.703, 1.378, 14.19], [9.388, 4.352, 18.87], [9.959, 9.478, 19.084], [5.942, 5.153, 16.081], [3.371, 3.878, 17.875], [0.267, 1.511, 13.732], [1.436, 8.302, 18.055], [3.372, 1.59, 14.428], [6.821, 8.005, 17.253], [2.46, 9.407, 22.312], [1.981, 4.536, 17.906], [4.05, 4.296, 20.378], [6.868, 8.554, 15.797], [3.908, 0.651, 13.276], [1.972, 10.717, 18.66], [0.947, 3.347, 17.894], [7.364, 7.052, 14.775], [0.341, 5.065, 14.804], [9.967, 2.969, 18.572], [3.514, 9.431, 17.195], [0.86, 7.763, 20.391], [4.721, 1.868, 20.14], [3.695, 0.85, 15.682], [8.346, 4.363, 14.98], [10.228, 2.267, 19.963], [4.172, 6.739, 20.703]]}, "run_times": ["melt and quench of 2 cells with the learned potential PET-MAD, 64 runs (186 atoms): 2,482 to 6,458 s each on 4 vCPUs (AMD EPYC, Intel Xeon).", "r²SCAN relaxation, 127 runs (186 atoms): 178 to 1,046 s each on 16 vCPUs (AMD EPYC, Intel Xeon).", "HSE06 single point, 4 runs (186 atoms): 775 to 1,343 s each on 16 vCPUs (AMD EPYC, Intel Xeon)."]}